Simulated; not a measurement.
{"formula": "V2WFe", "space_group": "Pmma", "property": "magnetocrystalline anisotropy and orbital moments", "method": {"name": "r²SCAN with spin–orbit coupling, in the projected form, by second variation, summed by tetrahedra", "program": "dft", "known_error": "On 20 ferromagnetic metals in our tests, given their measured structures and orders, it had the measured easy direction for 16 and the anisotropy constant within a factor of two for 10, but another order can reverse its sign. r²SCAN has no unique form for spins that can tilt. On 60 random magnets with small cells, in the DFT code but with smearing, older PAW data and coarser k-meshes, the spin–orbit part in its multicollinear form, which we trust less, differed from the projected form's by a median of 21%, and had the other sign for 6. In the projected form, second variation came within 10% of self-consistent runs for 56 of the 58 of those that had both."}, "notes": ["With so heavy an element, second variation can be a third off a self-consistent result.", "The anisotropy is for 0 K, and includes the dipolar energy. We haven't tested the orbital moments against measurements.", "The remaining notes are on the crystal's structure and ground state.", "r²SCAN puts the magnetic metals Cr, Fe and Co too low in energy beside many of their compounds, so one that has been made can seem unstable, most of all where that element is among its competing phases.", "r²SCAN can give a metal moments that are too large, or that the real one lacks, and can choose the wrong order."], "values": {"anisotropy_constant_MJ_per_m3": 2.68, "anisotropy_energy_meV_per_magnetic_atom": 0.45, "easy_axis": "c", "hard_axis": "b", "direction_is_clear_of_the_k_point_error": true, "spin_magnetisation_T": 0.15, "orbital_moments_μB": {"spins along c": {"V1": -0.043, "V2": -0.027, "W": -0.014, "Fe": 0.054}, "spins along a": {"V1": -0.041, "V2": -0.026, "W": -0.012, "Fe": 0.056}}}, "structure": {"cell": {"a": 4.242, "b": 3.025, "c": 8.441}, "sites": [["V", "2e", 0.25, 0, 0.1168], ["V", "2e", 0.25, 0, 0.6291], ["W", "2f", 0.25, 0.5, 0.3686], ["Fe", "2f", 0.25, 0.5, 0.879]], "relaxed_in": "r²SCAN", "starting_structure": "a calculated one from the Alexandria database"}, "ground_state": {"method": "r²SCAN", "program": "dft", "energy_above_hull_meV_per_atom": 65, "magnetic_order": "ferrimagnetic"}, "notes_on_the_results": {"notes": ["In the calculated order, spins are opposed in all of the Fe–V1 pairs at 2.51 Å and in all at 2.61 Å. An element's sites are numbered as they come in the structure. The real crystal's pattern can be another.", "Spin–orbit coupling is added to the collinear state by second variation. In r²SCAN the spin moments within atomic spheres are V1 −1.05, V2 −0.46, W 0.23, Fe 2.36 μB. The magnetic atoms are taken to be those of V1 and Fe.", "The easiest direction is c. Spins along a cost 0.45 meV per magnetic atom more, and along b, the hardest, 0.52. The barrier between the first two is K = 2.68 MJ/m³, to within about 0.13 from the k-points and how they are summed.", "In meV per magnetic atom, the energy along a less that along c is made of +0.41 from spin–orbit coupling in second variation with smearing, +0.04 from removing the smearing and +0.00 from the dipolar fields between the atoms (without a sample's shape). Half the change in each element's spin–orbit energy is V +0.06, W +0.31, Fe +0.02. That splits what two elements cause together equally between them, and would add up to the first part if second order were exact.", "Orbital moments are means over a site's atoms, projected on orthogonalised (Löwdin) atomic orbitals, in second variation, and positive where parallel to the atom's spin.", "The anisotropy field 2|K|/M would be 45.1 T and the hardness 12.27, but no field, magnetic hardness or energy product is given as a value where μ₀M is under 0.2 T.", "The dipolar part is summed over the spin density of the run without spin–orbit coupling. It leaves out each atom's field on itself, taking an atom to be all the points that lie nearest to it.", "In its projected form, r²SCAN sees the spin density only along the direction that is being tested, so a tilt of the spins away from that direction has no exchange field.", "The finest k-mesh has 13,230 points. The directions' energies are summed on it by tetrahedra, which have no smearing but converge more slowly with the k-mesh. The density, the spin and orbital moments and the elements' shares have a Gaussian smearing of 0.1 eV. The PAW data and the cutoff, of 561 eV, are the defaults of the DFT code."]}, "run_times": {"this_property": ["r²SCAN single point (8 atoms, 490 k-points, spin-polarised): 43 s on 4 vCPUs (Intel Xeon).", "NumPy and SciPy, dipolar sum over the spin density: 5 s on 4 vCPUs (Intel Xeon).", "r²SCAN single point with force-theorem magnetic anisotropy, continued from the converged state, 2 runs (8 atoms, 490 k-points, spin-polarised): 5.9 min (3,920-point k-mesh for the non-self-consistent bands) and 13 min (13,230-point k-mesh for the non-self-consistent bands) on 4 vCPUs (Intel Xeon).", "Together these used 80 vCPU-minutes."]}}